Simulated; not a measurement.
{"material": "amorphous Ti₀.₈Y₀.₂O₁.₉ on GaN", "family": "amorphous insulators on GaN and silicon carbide", "design": {"channel": "GaN", "host": "Ti", "guest": "Y", "share": 0.2, "nitrogen": 0}, "what": "one periodic stack of amorphous Ti₀.₈Y₀.₂O₁.₉ and GaN(0001), with two interfaces", "formula": "Ga120Ti32Y8H18N120O85", "method": "Quenched from the melt with the learned potential PET-MAD, and partly relaxed in r²SCAN with the channel's inner planes held. The barriers use this stack's line-up, HSE06 edges for the channel, and dielectric-dependent PBE0 edges for the vibrating glass. The channel is two mirrored halves, whose backs are capped with hydrogen and face each other across a gap.", "check_against_measurements": {"summary": "Barriers for holes were compared with 18 photoemission values from three groups, mostly of simple oxides on GaN. A change of insulator within one group's values was 0.63 eV off, against 1.03 eV for predicting no change, but among the metal oxides alone it was hardly better than predicting no change. Barriers for electrons failed the same check (1.6 eV off, no better than no change), and oxynitrides, the interface's own dipole and the other properties are unchecked.", "properties": {"barrier for holes": {"bar": "missed, with an error in a change of 0.63 eV, where 0.5 was allowed and predicting no change gives 1.03", "least_change_taken_as_resolved": "0.65 eV"}}, "failed": {"barrier for electrons": "an error in a change of 1.63 eV, against a bar of 0.50 and 1.60 for predicting no change"}}, "caveats": ["The hybrid's gaps of these glasses can miss those of real films by about 2 eV either way. Silica's is 9.9 eV against a measured 8.9 (Afanas'ev and Stesmans, 2000), and MgO's barriers on GaN are 2.3 eV for holes and 0.1 for electrons, against a measured 1.2 and 2.8 (Supardan and colleagues, 2019)."], "caution": "Some of these results are doubtful; see the notes after them.", "against_photoemission": "This very pair wasn't compared. In the check's TiO₂ on GaN, the insulator's conduction edge over the channel's valence edge is 0.53 eV above one group's measured value, and the barrier for holes is 0.34 eV above one group's measured value. This design may miss by another amount.", "quench_ps": 13.8, "barriers_ev": {"electrons": 0.827, "holes": 0.946}, "r2scan_gap_at_one_k_point_ev": 2.262, "largest_force_left_ev_angstrom": 0.051, "structure_from_learned_potential": {"lattice_angstrom": [[9.567, 5.524, 0.0], [-9.567, 5.524, 0.0], [0.0, 0.0, 46.15]], "sites_fractional": [["Ga", 0.9967, 0.5003, 0.6077], ["Ga", 0.1561, 0.8332, 0.608], ["Ga", 0.9945, 0.9948, 0.6054], ["Ga", 0.1656, 0.3304, 0.6078], ["Ga", 0.3252, 0.666, 0.6073], ["Ga", 0.3331, 0.1663, 0.6089], ["Ga", 0.4963, 0.5005, 0.6078], ["Ga", 0.6645, 0.8337, 0.6069], ["Ga", 0.4985, 0.9965, 0.6053], ["Ga", 0.6638, 0.3284, 0.6085], ["Ga", 0.8262, 0.6627, 0.6094], ["Ga", 0.8327, 0.1672, 0.6082], ["N", 0.1606, 0.6686, 0.5938], ["N", 0.3287, 0.9984, 0.5946], ["N", 0.1657, 0.1625, 0.5942], ["N", 0.3293, 0.5006, 0.5941], ["N", 0.495, 0.8283, 0.5934], ["N", 0.4987, 0.3328, 0.5946], ["N", 0.6628, 0.6656, 0.5944], ["N", 0.8301, 0.0015, 0.5931], ["N", 0.6667, 0.165, 0.5933], ["N", 0.8277, 0.497, 0.5949], ["N", 0.9885, 0.8259, 0.5927], ["N", 0.0001, 0.3336, 0.5947], ["Ga", 0.1659, 0.6671, 0.5517], ["Ga", 0.3321, 0.9999, 0.5519], ["Ga", 0.1671, 0.1662, 0.5517], ["Ga", 0.333, 0.5003, 0.5518], ["Ga", 0.4994, 0.8322, 0.5513], ["Ga", 0.5, 0.3331, 0.552], ["Ga", 0.6668, 0.6665, 0.5519], ["Ga", 0.8327, 0.0005, 0.5513], ["Ga", 0.6675, 0.1671, 0.5514], ["Ga", 0.8325, 0.4999, 0.5522], ["Ga", 0.9982, 0.8316, 0.5512], ["Ga", 0.0001, 0.3333, 0.552], ["N", 0.0, 0.5, 0.5378], ["N", 0.1667, 0.8333, 0.5378], ["N", 0.0, 0.0, 0.5378], ["N", 0.1667, 0.3333, 0.5378], ["N", 0.3333, 0.6667, 0.5378], ["N", 0.3333, 0.1667, 0.5378], ["N", 0.5, 0.5, 0.5378], ["N", 0.6667, 0.8333, 0.5378], ["N", 0.5, 0.0, 0.5378], ["N", 0.6667, 0.3333, 0.5378], ["N", 0.8333, 0.6667, 0.5378], ["N", 0.8333, 0.1667, 0.5378], ["Ga", 0.0, 0.5, 0.4954], ["Ga", 0.1667, 0.8333, 0.4954], ["Ga", 0.0, 0.0, 0.4954], ["Ga", 0.1667, 0.3333, 0.4954], ["Ga", 0.3333, 0.6667, 0.4954], ["Ga", 0.3333, 0.1667, 0.4954], ["Ga", 0.5, 0.5, 0.4954], ["Ga", 0.6667, 0.8333, 0.4954], ["Ga", 0.5, 0.0, 0.4954], ["Ga", 0.6667, 0.3333, 0.4954], ["Ga", 0.8333, 0.6667, 0.4954], ["Ga", 0.8333, 0.1667, 0.4954], ["N", 0.1667, 0.6667, 0.4815], ["N", 0.3333, 1.0, 0.4815], ["N", 0.1667, 0.1667, 0.4815], ["N", 0.3333, 0.5, 0.4815], ["N", 0.5, 0.8333, 0.4815], ["N", 0.5, 0.3333, 0.4815], ["N", 0.6667, 0.6667, 0.4815], ["N", 0.8333, 1.0, 0.4815], ["N", 0.6667, 0.1667, 0.4815], ["N", 0.8333, 0.5, 0.4815], ["N", 0.0, 0.8333, 0.4815], ["N", 1.0, 0.3333, 0.4815], ["Ga", 0.1667, 0.6667, 0.4391], ["Ga", 0.3333, 1.0, 0.4391], ["Ga", 0.1667, 0.1667, 0.4391], ["Ga", 0.3333, 0.5, 0.4391], ["Ga", 0.5, 0.8333, 0.4391], ["Ga", 0.5, 0.3333, 0.4391], ["Ga", 0.6667, 0.6667, 0.4391], ["Ga", 0.8333, 1.0, 0.4391], ["Ga", 0.6667, 0.1667, 0.4391], ["Ga", 0.8333, 0.5, 0.4391], ["Ga", 0.0, 0.8333, 0.4391], ["Ga", 1.0, 0.3333, 0.4391], ["N", 0.0, 0.5, 0.4253], ["N", 0.1667, 0.8333, 0.4253], ["N", 0.0, 0.0, 0.4253], ["N", 0.1667, 0.3333, 0.4253], ["N", 0.3333, 0.6667, 0.4253], ["N", 0.3333, 0.1667, 0.4253], ["N", 0.5, 0.5, 0.4253], ["N", 0.6667, 0.8333, 0.4253], ["N", 0.5, 0.0, 0.4253], ["N", 0.6667, 0.3333, 0.4253], ["N", 0.8333, 0.6667, 0.4253], ["N", 0.8333, 0.1667, 0.4253], ["Ga", 0.0, 0.5, 0.3829], ["Ga", 0.1667, 0.8333, 0.3829], ["Ga", 0.0, 0.0, 0.3829], ["Ga", 0.1667, 0.3333, 0.3829], ["Ga", 0.3333, 0.6667, 0.3829], ["Ga", 0.3333, 0.1667, 0.3829], ["Ga", 0.5, 0.5, 0.3829], ["Ga", 0.6667, 0.8333, 0.3829], ["Ga", 0.5, 0.0, 0.3829], ["Ga", 0.6667, 0.3333, 0.3829], ["Ga", 0.8333, 0.6667, 0.3829], ["Ga", 0.8333, 0.1667, 0.3829], ["N", 0.1667, 0.6667, 0.369], ["N", 0.3333, 1.0, 0.369], ["N", 0.1667, 0.1667, 0.369], ["N", 0.3333, 0.5, 0.369], ["N", 0.5, 0.8333, 0.369], ["N", 0.5, 0.3333, 0.369], ["N", 0.6667, 0.6667, 0.369], ["N", 0.8333, 1.0, 0.369], ["N", 0.6667, 0.1667, 0.369], ["N", 0.8333, 0.5, 0.369], ["N", 0.0, 0.8333, 0.369], ["N", 1.0, 0.3333, 0.369], ["H", 0.3333, 1.0, 0.3469], ["H", 0.1667, 0.1667, 0.3469], ["H", 0.3333, 0.5, 0.3469], ["H", 0.5, 0.8333, 0.3469], ["H", 0.6667, 0.6667, 0.3469], ["H", 0.6667, 0.1667, 0.3469], ["H", 0.8333, 0.5, 0.3469], ["H", 0.0, 0.8333, 0.3469], ["H", 1.0, 0.3333, 0.3469], ["Ga", 0.0022, 0.4996, 0.0015], ["Ga", 0.1632, 0.83, 0.999], ["Ga", 0.0084, 0.0025, 0.0002], ["Ga", 0.1686, 0.3347, 0.0008], ["Ga", 0.3327, 0.6665, 0.0009], ["Ga", 0.3381, 0.1694, 0.9996], ["Ga", 0.5017, 0.5024, 0.9998], ["Ga", 0.6656, 0.8329, 0.0005], ["Ga", 0.5005, 0.0049, 0.9994], ["Ga", 0.6717, 0.3389, 0.0036], ["Ga", 0.8371, 0.6714, 0.9987], ["Ga", 0.8335, 0.1642, 0.9957], ["N", 0.168, 0.6673, 0.0147], ["N", 0.3318, 0.999, 0.0127], ["N", 0.1733, 0.1714, 0.0147], ["N", 0.3354, 0.5007, 0.0144], ["N", 0.4989, 0.837, 0.0137], ["N", 0.5018, 0.3367, 0.0146], ["N", 0.6693, 0.6689, 0.0137], ["N", 0.8367, 0.0006, 0.012], ["N", 0.6705, 0.1678, 0.0134], ["N", 0.8388, 0.5064, 0.0143], ["N", 0.0005, 0.8337, 0.0142], ["N", 0.9967, 0.327, 0.0134], ["Ga", 0.1671, 0.6672, 0.0564], ["Ga", 0.3328, 0.9996, 0.0556], ["Ga", 0.1679, 0.1675, 0.0564], ["Ga", 0.3337, 0.4998, 0.0564], ["Ga", 0.4997, 0.8339, 0.0561], ["Ga", 0.4993, 0.3338, 0.0566], ["Ga", 0.6675, 0.6669, 0.056], ["Ga", 0.8343, 0.0009, 0.0552], ["Ga", 0.6679, 0.166, 0.0559], ["Ga", 0.8349, 0.5021, 0.0565], ["Ga", 0.9999, 0.8331, 0.0561], ["Ga", 0.9989, 0.3313, 0.0558], ["N", 0.0, 0.5, 0.0701], ["N", 0.1667, 0.8333, 0.0701], ["N", 0.0, 0.0, 0.0701], ["N", 0.1667, 0.3333, 0.0701], ["N", 0.3333, 0.6667, 0.0701], ["N", 0.3333, 0.1667, 0.0701], ["N", 0.5, 0.5, 0.0701], ["N", 0.6667, 0.8333, 0.0701], ["N", 0.5, 0.0, 0.0701], ["N", 0.6667, 0.3333, 0.0701], ["N", 0.8333, 0.6667, 0.0701], ["N", 0.8333, 0.1667, 0.0701], ["Ga", 0.0, 0.5, 0.1126], ["Ga", 0.1667, 0.8333, 0.1126], ["Ga", 0.0, 0.0, 0.1126], ["Ga", 0.1667, 0.3333, 0.1126], ["Ga", 0.3333, 0.6667, 0.1126], ["Ga", 0.3333, 0.1667, 0.1126], ["Ga", 0.5, 0.5, 0.1126], ["Ga", 0.6667, 0.8333, 0.1126], ["Ga", 0.5, 0.0, 0.1126], ["Ga", 0.6667, 0.3333, 0.1126], ["Ga", 0.8333, 0.6667, 0.1126], ["Ga", 0.8333, 0.1667, 0.1126], ["N", 0.1667, 0.6667, 0.1264], ["N", 0.3333, 1.0, 0.1264], ["N", 0.1667, 0.1667, 0.1264], ["N", 0.3333, 0.5, 0.1264], ["N", 0.5, 0.8333, 0.1264], ["N", 0.5, 0.3333, 0.1264], ["N", 0.6667, 0.6667, 0.1264], ["N", 0.8333, 1.0, 0.1264], ["N", 0.6667, 0.1667, 0.1264], ["N", 0.8333, 0.5, 0.1264], ["N", 0.0, 0.8333, 0.1264], ["N", 1.0, 0.3333, 0.1264], ["Ga", 0.1667, 0.6667, 0.1688], ["Ga", 0.3333, 1.0, 0.1688], ["Ga", 0.1667, 0.1667, 0.1688], ["Ga", 0.3333, 0.5, 0.1688], ["Ga", 0.5, 0.8333, 0.1688], ["Ga", 0.5, 0.3333, 0.1688], ["Ga", 0.6667, 0.6667, 0.1688], ["Ga", 0.8333, 1.0, 0.1688], ["Ga", 0.6667, 0.1667, 0.1688], ["Ga", 0.8333, 0.5, 0.1688], ["Ga", 0.0, 0.8333, 0.1688], ["Ga", 1.0, 0.3333, 0.1688], ["N", 0.0, 0.5, 0.1827], ["N", 0.1667, 0.8333, 0.1827], ["N", 0.0, 0.0, 0.1827], ["N", 0.1667, 0.3333, 0.1827], ["N", 0.3333, 0.6667, 0.1827], ["N", 0.3333, 0.1667, 0.1827], ["N", 0.5, 0.5, 0.1827], ["N", 0.6667, 0.8333, 0.1827], ["N", 0.5, 0.0, 0.1827], ["N", 0.6667, 0.3333, 0.1827], ["N", 0.8333, 0.6667, 0.1827], ["N", 0.8333, 0.1667, 0.1827], ["Ga", 0.0, 0.5, 0.2251], ["Ga", 0.1667, 0.8333, 0.2251], ["Ga", 0.0, 0.0, 0.2251], ["Ga", 0.1667, 0.3333, 0.2251], ["Ga", 0.3333, 0.6667, 0.2251], ["Ga", 0.3333, 0.1667, 0.2251], ["Ga", 0.5, 0.5, 0.2251], ["Ga", 0.6667, 0.8333, 0.2251], ["Ga", 0.5, 0.0, 0.2251], ["Ga", 0.6667, 0.3333, 0.2251], ["Ga", 0.8333, 0.6667, 0.2251], ["Ga", 0.8333, 0.1667, 0.2251], ["N", 0.1667, 0.6667, 0.239], ["N", 0.3333, 1.0, 0.239], ["N", 0.1667, 0.1667, 0.239], ["N", 0.3333, 0.5, 0.239], ["N", 0.5, 0.8333, 0.239], ["N", 0.5, 0.3333, 0.239], ["N", 0.6667, 0.6667, 0.239], ["N", 0.8333, 1.0, 0.239], ["N", 0.6667, 0.1667, 0.239], ["N", 0.8333, 0.5, 0.239], ["N", 0.0, 0.8333, 0.239], ["N", 1.0, 0.3333, 0.239], ["H", 0.3333, 1.0, 0.2611], ["H", 0.1667, 0.1667, 0.2611], ["H", 0.3333, 0.5, 0.2611], ["H", 0.5, 0.8333, 0.2611], ["H", 0.6667, 0.6667, 0.2611], ["H", 0.6667, 0.1667, 0.2611], ["H", 0.8333, 0.5, 0.2611], ["H", 0.0, 0.8333, 0.2611], ["H", 1.0, 0.3333, 0.2611], ["O", 0.0681, 0.6155, 0.8046], ["O", 0.176, 0.3306, 0.9599], ["O", 0.9202, 0.979, 0.6947], ["O", 0.9976, 0.5055, 0.6476], ["Y", 0.5602, 0.8561, 0.8702], ["O", 0.4767, 0.814, 0.9162], ["Ti", 0.4994, 0.5286, 0.7281], ["Ti", 0.8163, 0.0026, 0.6666], ["O", 0.4207, 0.9002, 0.8397], ["O", 0.5205, 0.0421, 0.9581], ["O", 0.3979, 0.1193, 0.8733], ["O", 0.8508, 0.1694, 0.6492], ["O", 0.6591, 0.2021, 0.8358], ["O", 0.3468, 0.8392, 0.7802], ["Ti", 0.1483, 0.6034, 0.6725], ["O", 0.3177, 0.6302, 0.8083], ["Ti", 0.7275, 0.5831, 0.6854], ["Ti", 0.9792, 0.6583, 0.7266], ["O", 0.1807, 0.0092, 0.693], ["O", 0.7021, 0.9869, 0.834], ["O", 0.6582, 0.2879, 0.6481], ["O", 0.9666, 0.1393, 0.8067], ["O", 0.6435, 0.6261, 0.7487], ["Ti", 0.0846, 0.5303, 0.8785], ["Y", 0.206, 0.9297, 0.8653], ["O", 0.1781, 0.8929, 0.8141], ["O", 0.0408, 0.3712, 0.9089], ["Ti", 0.5515, 0.2257, 0.9411], ["Ti", 0.9686, 0.5109, 0.7757], ["Y", 0.7578, 0.8392, 0.7275], ["O", 0.4076, 0.9398, 0.6955], ["O", 0.5041, 0.9979, 0.6451], ["O", 0.1203, 0.7302, 0.6943], ["Ti", 0.02, 0.8897, 0.6734], ["O", 0.3713, 0.1882, 0.6509], ["O", 0.8365, 0.6763, 0.9581], ["Ti", 0.7512, 0.9381, 0.7998], ["O", 0.5553, 0.3677, 0.9162], ["O", 0.3026, 0.6771, 0.6472], ["Ti", 0.5193, 0.2677, 0.7318], ["Y", 0.1339, 0.2414, 0.8776], ["O", 0.6703, 0.3564, 0.9638], ["O", 0.4312, 0.1009, 0.7971], ["O", 0.6446, 0.2814, 0.7535], ["O", 0.072, 0.8402, 0.9035], ["O", 0.2937, 0.637, 0.7022], ["O", 0.6231, 0.3968, 0.8644], ["O", 0.3557, 0.5514, 0.751], ["Ti", 0.2455, 0.7405, 0.8186], ["O", 0.1195, 0.6235, 0.9142], ["O", 0.6679, 0.0588, 0.7838], ["O", 0.7191, 0.9994, 0.9053], ["O", 0.6032, 0.6678, 0.6963], ["Y", 0.4893, 0.7986, 0.68], ["O", 0.1293, 0.7894, 0.9607], ["Ti", 0.6742, 0.5614, 0.9346], ["O", 0.1074, 0.8438, 0.6455], ["Y", 0.835, 0.3205, 0.6831], ["Y", 0.8695, 0.2468, 0.8343], ["O", 0.3678, 0.1915, 0.9591], ["O", 0.4809, 0.4887, 0.6477], ["O", 0.6253, 0.8285, 0.9612], ["Ti", 0.9176, 0.1998, 0.7613], ["O", 0.3049, 0.3869, 0.8032], ["O", 0.9042, 0.4356, 0.8662], ["O", 0.8395, 0.2195, 0.7295], ["Ti", 0.4331, 0.7269, 0.7711], ["O", 0.3033, 0.4024, 0.7024], ["O", 0.1288, 0.833, 0.7448], ["O", 0.8758, 0.8732, 0.8087], ["O", 0.0649, 0.425, 0.6925], ["O", 0.6906, 0.9798, 0.6963], ["O", 0.5272, 0.8223, 0.7379], ["O", 0.9604, 0.9725, 0.6446], ["O", 0.6841, 0.2319, 0.9119], ["O", 0.3182, 0.5242, 0.9132], ["O", 0.0202, 0.1302, 0.9189], ["O", 0.7915, 0.6383, 0.6496], ["O", 0.175, 0.7014, 0.8575], ["Ti", 0.2745, 0.9759, 0.7805], ["O", 0.8399, 0.0045, 0.76], ["Ti", 0.7414, 0.3951, 0.8897], ["O", 0.6246, 0.6599, 0.9131], ["O", 0.8774, 0.5933, 0.7591], ["Ti", 0.8852, 0.1707, 0.9139], ["Ti", 0.4412, 0.2924, 0.8803], ["O", 0.1982, 0.3148, 0.6464], ["Ti", 0.0156, 0.7132, 0.9305], ["O", 0.4143, 0.3419, 0.7503], ["Ti", 0.2565, 0.2919, 0.7718], ["Ti", 0.3388, 0.5036, 0.8375], ["Ti", 0.1972, 0.4736, 0.7215], ["Ti", 0.3446, 0.3474, 0.6672], ["O", 0.668, 0.8538, 0.6467], ["O", 0.8277, 0.5544, 0.9119], ["O", 0.5976, 0.1972, 0.7], ["O", 0.1052, 0.0548, 0.8498], ["Ti", 0.5008, 0.1343, 0.6654], ["O", 0.837, 0.5071, 0.6999], ["O", 0.5911, 0.7767, 0.7911], ["O", 0.0189, 0.4791, 0.9627], ["O", 0.1829, 0.099, 0.7813], ["O", 0.3195, 0.6316, 0.9615], ["O", 0.9075, 0.3295, 0.7871], ["Y", 0.6038, 0.0523, 0.7363], ["Ti", 0.1532, 0.4945, 0.9393], ["Ti", 0.6204, 0.9613, 0.9395], ["O", 0.3486, 0.3572, 0.8571], ["O", 0.38, 0.0681, 0.7399], ["Ti", 0.4606, 0.6468, 0.9333], ["O", 0.0783, 0.0246, 0.9633], ["O", 0.1588, 0.442, 0.8541], ["Ti", 0.1876, 0.1792, 0.9432], ["O", 0.1091, 0.2983, 0.751], ["O", 0.4771, 0.6493, 0.8536], ["O", 0.9108, 0.1765, 0.8735], ["O", 0.0713, 0.5466, 0.7424], ["O", 0.8845, 0.746, 0.7044], ["Ti", 0.0431, 0.0257, 0.8129], ["O", 0.5567, 0.4177, 0.7024], ["Ti", 0.5534, 0.055, 0.8158], ["O", 0.8044, 0.1274, 0.9551], ["O", 0.5237, 0.5336, 0.96], ["O", 0.2777, 0.2213, 0.9073], ["Ti", 0.2522, 0.9212, 0.7136]]}, "structure_after_r2scan": {"lattice_angstrom": [[9.567, 5.524, 0.0], [-9.567, 5.524, 0.0], [0.0, 0.0, 46.15]], "sites_fractional": [["Ga", 0.9984, 0.5007, 0.6081], ["Ga", 0.1588, 0.8337, 0.6079], ["Ga", 0.9965, 0.9957, 0.6054], ["Ga", 0.1683, 0.331, 0.6079], ["Ga", 0.3271, 0.6664, 0.6075], ["Ga", 0.3348, 0.1661, 0.6093], ["Ga", 0.4986, 0.5, 0.608], ["Ga", 0.6657, 0.8334, 0.6071], ["Ga", 0.5014, 0.9974, 0.6052], ["Ga", 0.6653, 0.3283, 0.609], ["Ga", 0.8298, 0.6652, 0.6102], ["Ga", 0.835, 0.1678, 0.6083], ["N", 0.1623, 0.6685, 0.5938], ["N", 0.3315, 0.9992, 0.5947], ["N", 0.168, 0.1632, 0.5943], ["N", 0.3321, 0.5013, 0.5943], ["N", 0.4968, 0.8286, 0.5934], ["N", 0.5001, 0.3322, 0.5947], ["N", 0.6654, 0.6658, 0.5947], ["N", 0.8313, 0.0013, 0.5932], ["N", 0.6693, 0.1663, 0.5933], ["N", 0.8292, 0.4983, 0.5954], ["N", 0.9912, 0.8272, 0.5927], ["N", 0.0024, 0.3343, 0.5948], ["Ga", 0.166, 0.6671, 0.5518], ["Ga", 0.3324, 0.0001, 0.552], ["Ga", 0.1675, 0.1664, 0.5518], ["Ga", 0.3334, 0.5004, 0.5519], ["Ga", 0.4996, 0.8322, 0.5513], ["Ga", 0.5002, 0.333, 0.5522], ["Ga", 0.6672, 0.6666, 0.5522], ["Ga", 0.8328, 0.0006, 0.5514], ["Ga", 0.6679, 0.1674, 0.5515], ["Ga", 0.8325, 0.5002, 0.5525], ["Ga", 0.9983, 0.8316, 0.5513], ["Ga", 0.0004, 0.3334, 0.5521], ["N", 0.0, 0.5, 0.5378], ["N", 0.1667, 0.8333, 0.5378], ["N", 0.0, 0.0, 0.5378], ["N", 0.1667, 0.3333, 0.5378], ["N", 0.3333, 0.6667, 0.5378], ["N", 0.3333, 0.1667, 0.5378], ["N", 0.5, 0.5, 0.5378], ["N", 0.6667, 0.8333, 0.5378], ["N", 0.5, 0.0, 0.5378], ["N", 0.6667, 0.3333, 0.5378], ["N", 0.8333, 0.6667, 0.5378], ["N", 0.8333, 0.1667, 0.5378], ["Ga", 0.0, 0.5, 0.4954], ["Ga", 0.1667, 0.8333, 0.4954], ["Ga", 0.0, 0.0, 0.4954], ["Ga", 0.1667, 0.3333, 0.4954], ["Ga", 0.3333, 0.6667, 0.4954], ["Ga", 0.3333, 0.1667, 0.4954], ["Ga", 0.5, 0.5, 0.4954], ["Ga", 0.6667, 0.8333, 0.4954], ["Ga", 0.5, 0.0, 0.4954], ["Ga", 0.6667, 0.3333, 0.4954], ["Ga", 0.8333, 0.6667, 0.4954], ["Ga", 0.8333, 0.1667, 0.4954], ["N", 0.1667, 0.6667, 0.4815], ["N", 0.3333, 1.0, 0.4815], ["N", 0.1667, 0.1667, 0.4815], ["N", 0.3333, 0.5, 0.4815], ["N", 0.5, 0.8333, 0.4815], ["N", 0.5, 0.3333, 0.4815], ["N", 0.6667, 0.6667, 0.4815], ["N", 0.8333, 1.0, 0.4815], ["N", 0.6667, 0.1667, 0.4815], ["N", 0.8333, 0.5, 0.4815], ["N", 0.0, 0.8333, 0.4815], ["N", 1.0, 0.3333, 0.4815], ["Ga", 0.1667, 0.6667, 0.4391], ["Ga", 0.3333, 1.0, 0.4391], ["Ga", 0.1667, 0.1667, 0.4391], ["Ga", 0.3333, 0.5, 0.4391], ["Ga", 0.5, 0.8333, 0.4391], ["Ga", 0.5, 0.3333, 0.4391], ["Ga", 0.6667, 0.6667, 0.4391], ["Ga", 0.8333, 1.0, 0.4391], ["Ga", 0.6667, 0.1667, 0.4391], ["Ga", 0.8333, 0.5, 0.4391], ["Ga", 0.0, 0.8333, 0.4391], ["Ga", 1.0, 0.3333, 0.4391], ["N", 0.0, 0.5, 0.4253], ["N", 0.1667, 0.8333, 0.4253], ["N", 0.0, 0.0, 0.4253], ["N", 0.1667, 0.3333, 0.4253], ["N", 0.3333, 0.6667, 0.4253], ["N", 0.3333, 0.1667, 0.4253], ["N", 0.5, 0.5, 0.4253], ["N", 0.6667, 0.8333, 0.4253], ["N", 0.5, 0.0, 0.4253], ["N", 0.6667, 0.3333, 0.4253], ["N", 0.8333, 0.6667, 0.4253], ["N", 0.8333, 0.1667, 0.4253], ["Ga", 0.0, 0.5, 0.3829], ["Ga", 0.1667, 0.8333, 0.3829], ["Ga", 0.0, 0.0, 0.3829], ["Ga", 0.1667, 0.3333, 0.3829], ["Ga", 0.3333, 0.6667, 0.3829], ["Ga", 0.3333, 0.1667, 0.3829], ["Ga", 0.5, 0.5, 0.3829], ["Ga", 0.6667, 0.8333, 0.3829], ["Ga", 0.5, 0.0, 0.3829], ["Ga", 0.6667, 0.3333, 0.3829], ["Ga", 0.8333, 0.6667, 0.3829], ["Ga", 0.8333, 0.1667, 0.3829], ["N", 0.1667, 0.6667, 0.369], ["N", 0.3333, 1.0, 0.369], ["N", 0.1667, 0.1667, 0.369], ["N", 0.3333, 0.5, 0.369], ["N", 0.5, 0.8333, 0.369], ["N", 0.5, 0.3333, 0.369], ["N", 0.6667, 0.6667, 0.369], ["N", 0.8333, 1.0, 0.369], ["N", 0.6667, 0.1667, 0.369], ["N", 0.8333, 0.5, 0.369], ["N", 0.0, 0.8333, 0.369], ["N", 1.0, 0.3333, 0.369], ["H", 0.3333, 1.0, 0.3469], ["H", 0.1667, 0.1667, 0.3469], ["H", 0.3333, 0.5, 0.3469], ["H", 0.5, 0.8333, 0.3469], ["H", 0.6667, 0.6667, 0.3469], ["H", 0.6667, 0.1667, 0.3469], ["H", 0.8333, 0.5, 0.3469], ["H", 0.0, 0.8333, 0.3469], ["H", 1.0, 0.3333, 0.3469], ["Ga", 0.0028, 0.4995, 0.0014], ["Ga", 0.1631, 0.8295, 0.999], ["Ga", 0.0087, 0.0024, 0.0002], ["Ga", 0.1689, 0.3343, 0.0008], ["Ga", 0.333, 0.6662, 0.0011], ["Ga", 0.338, 0.1692, 0.9995], ["Ga", 0.5022, 0.5025, 0.0], ["Ga", 0.6663, 0.8332, 0.0006], ["Ga", 0.5006, 0.0048, 0.9994], ["Ga", 0.6715, 0.3383, 0.0035], ["Ga", 0.837, 0.671, 0.9988], ["Ga", 0.8338, 0.1642, 0.9959], ["N", 0.1684, 0.667, 0.0147], ["N", 0.332, 0.9988, 0.0126], ["N", 0.1737, 0.1712, 0.0147], ["N", 0.3359, 0.5006, 0.0145], ["N", 0.4994, 0.8372, 0.0137], ["N", 0.5021, 0.3364, 0.0146], ["N", 0.6698, 0.669, 0.0138], ["N", 0.8372, 0.0008, 0.0121], ["N", 0.6708, 0.1678, 0.0133], ["N", 0.8389, 0.5057, 0.0142], ["N", 0.0006, 0.8334, 0.0142], ["N", 0.9976, 0.3273, 0.0134], ["Ga", 0.1671, 0.6672, 0.0564], ["Ga", 0.3328, 0.9996, 0.0556], ["Ga", 0.168, 0.1675, 0.0564], ["Ga", 0.3337, 0.4998, 0.0564], ["Ga", 0.4995, 0.834, 0.0561], ["Ga", 0.4992, 0.3337, 0.0565], ["Ga", 0.6675, 0.6669, 0.056], ["Ga", 0.8344, 0.0009, 0.0553], ["Ga", 0.6679, 0.1661, 0.0559], ["Ga", 0.8348, 0.502, 0.0564], ["Ga", 0.9999, 0.8331, 0.0561], ["Ga", 0.999, 0.3314, 0.0558], ["N", 0.0, 0.5, 0.0701], ["N", 0.1667, 0.8333, 0.0701], ["N", 0.0, 0.0, 0.0701], ["N", 0.1667, 0.3333, 0.0701], ["N", 0.3333, 0.6667, 0.0701], ["N", 0.3333, 0.1667, 0.0701], ["N", 0.5, 0.5, 0.0701], ["N", 0.6667, 0.8333, 0.0701], ["N", 0.5, 0.0, 0.0701], ["N", 0.6667, 0.3333, 0.0701], ["N", 0.8333, 0.6667, 0.0701], ["N", 0.8333, 0.1667, 0.0701], ["Ga", 0.0, 0.5, 0.1126], ["Ga", 0.1667, 0.8333, 0.1126], ["Ga", 0.0, 0.0, 0.1126], ["Ga", 0.1667, 0.3333, 0.1126], ["Ga", 0.3333, 0.6667, 0.1126], ["Ga", 0.3333, 0.1667, 0.1126], ["Ga", 0.5, 0.5, 0.1126], ["Ga", 0.6667, 0.8333, 0.1126], ["Ga", 0.5, 0.0, 0.1126], ["Ga", 0.6667, 0.3333, 0.1126], ["Ga", 0.8333, 0.6667, 0.1126], ["Ga", 0.8333, 0.1667, 0.1126], ["N", 0.1667, 0.6667, 0.1264], ["N", 0.3333, 1.0, 0.1264], ["N", 0.1667, 0.1667, 0.1264], ["N", 0.3333, 0.5, 0.1264], ["N", 0.5, 0.8333, 0.1264], ["N", 0.5, 0.3333, 0.1264], ["N", 0.6667, 0.6667, 0.1264], ["N", 0.8333, 1.0, 0.1264], ["N", 0.6667, 0.1667, 0.1264], ["N", 0.8333, 0.5, 0.1264], ["N", 0.0, 0.8333, 0.1264], ["N", 1.0, 0.3333, 0.1264], ["Ga", 0.1667, 0.6667, 0.1688], ["Ga", 0.3333, 1.0, 0.1688], ["Ga", 0.1667, 0.1667, 0.1688], ["Ga", 0.3333, 0.5, 0.1688], ["Ga", 0.5, 0.8333, 0.1688], ["Ga", 0.5, 0.3333, 0.1688], ["Ga", 0.6667, 0.6667, 0.1688], ["Ga", 0.8333, 1.0, 0.1688], ["Ga", 0.6667, 0.1667, 0.1688], ["Ga", 0.8333, 0.5, 0.1688], ["Ga", 0.0, 0.8333, 0.1688], ["Ga", 1.0, 0.3333, 0.1688], ["N", 0.0, 0.5, 0.1827], ["N", 0.1667, 0.8333, 0.1827], ["N", 0.0, 0.0, 0.1827], ["N", 0.1667, 0.3333, 0.1827], ["N", 0.3333, 0.6667, 0.1827], ["N", 0.3333, 0.1667, 0.1827], ["N", 0.5, 0.5, 0.1827], ["N", 0.6667, 0.8333, 0.1827], ["N", 0.5, 0.0, 0.1827], ["N", 0.6667, 0.3333, 0.1827], ["N", 0.8333, 0.6667, 0.1827], ["N", 0.8333, 0.1667, 0.1827], ["Ga", 0.0, 0.5, 0.2251], ["Ga", 0.1667, 0.8333, 0.2251], ["Ga", 0.0, 0.0, 0.2251], ["Ga", 0.1667, 0.3333, 0.2251], ["Ga", 0.3333, 0.6667, 0.2251], ["Ga", 0.3333, 0.1667, 0.2251], ["Ga", 0.5, 0.5, 0.2251], ["Ga", 0.6667, 0.8333, 0.2251], ["Ga", 0.5, 0.0, 0.2251], ["Ga", 0.6667, 0.3333, 0.2251], ["Ga", 0.8333, 0.6667, 0.2251], ["Ga", 0.8333, 0.1667, 0.2251], ["N", 0.1667, 0.6667, 0.239], ["N", 0.3333, 1.0, 0.239], ["N", 0.1667, 0.1667, 0.239], ["N", 0.3333, 0.5, 0.239], ["N", 0.5, 0.8333, 0.239], ["N", 0.5, 0.3333, 0.239], ["N", 0.6667, 0.6667, 0.239], ["N", 0.8333, 1.0, 0.239], ["N", 0.6667, 0.1667, 0.239], ["N", 0.8333, 0.5, 0.239], ["N", 0.0, 0.8333, 0.239], ["N", 1.0, 0.3333, 0.239], ["H", 0.3333, 1.0, 0.2611], ["H", 0.1667, 0.1667, 0.2611], ["H", 0.3333, 0.5, 0.2611], ["H", 0.5, 0.8333, 0.2611], ["H", 0.6667, 0.6667, 0.2611], ["H", 0.6667, 0.1667, 0.2611], ["H", 0.8333, 0.5, 0.2611], ["H", 0.0, 0.8333, 0.2611], ["H", 1.0, 0.3333, 0.2611], ["O", 0.0698, 0.6087, 0.8059], ["O", 0.176, 0.329, 0.9601], ["O", 0.9119, 0.9666, 0.6942], ["O", 0.9984, 0.5047, 0.6478], ["Y", 0.5637, 0.8527, 0.8705], ["O", 0.4798, 0.8143, 0.9164], ["Ti", 0.5038, 0.5301, 0.7282], ["Ti", 0.8157, 0.0003, 0.6664], ["O", 0.4248, 0.8976, 0.8403], ["O", 0.5217, 0.0423, 0.9582], ["O", 0.3971, 0.1153, 0.875], ["O", 0.8531, 0.1694, 0.649], ["O", 0.6626, 0.2014, 0.8373], ["O", 0.3456, 0.8353, 0.7801], ["Ti", 0.1502, 0.6045, 0.6726], ["O", 0.3231, 0.6305, 0.8082], ["Ti", 0.7335, 0.5848, 0.6862], ["Ti", 0.9819, 0.6604, 0.7275], ["O", 0.1679, 0.0007, 0.6937], ["O", 0.7058, 0.9853, 0.8347], ["O", 0.6603, 0.2894, 0.6486], ["O", 0.9746, 0.1424, 0.8074], ["O", 0.6458, 0.6275, 0.7494], ["Ti", 0.0861, 0.528, 0.8785], ["Y", 0.2054, 0.9254, 0.8658], ["O", 0.1842, 0.8881, 0.8145], ["O", 0.0428, 0.3712, 0.9089], ["Ti", 0.5491, 0.2248, 0.9408], ["Ti", 0.9752, 0.5089, 0.7759], ["Y", 0.7552, 0.839, 0.7281], ["O", 0.4036, 0.9453, 0.6932], ["O", 0.514, 0.9997, 0.6449], ["O", 0.1192, 0.7283, 0.6947], ["Ti", 0.0121, 0.8791, 0.672], ["O", 0.3732, 0.1851, 0.6513], ["O", 0.8354, 0.6721, 0.9584], ["Ti", 0.7522, 0.9391, 0.8], ["O", 0.5547, 0.3676, 0.9163], ["O", 0.3057, 0.6775, 0.6473], ["Ti", 0.5218, 0.2659, 0.7317], ["Y", 0.1319, 0.2353, 0.877], ["O", 0.6679, 0.3543, 0.9637], ["O", 0.4345, 0.0979, 0.7975], ["O", 0.6446, 0.2789, 0.7542], ["O", 0.0713, 0.8377, 0.9039], ["O", 0.2967, 0.6407, 0.7021], ["O", 0.6215, 0.3947, 0.8646], ["O", 0.3605, 0.5544, 0.7505], ["Ti", 0.2473, 0.7389, 0.819], ["O", 0.1209, 0.623, 0.9141], ["O", 0.6685, 0.0585, 0.7851], ["O", 0.7215, 0.0002, 0.9054], ["O", 0.6036, 0.6685, 0.697], ["Y", 0.4907, 0.8042, 0.6801], ["O", 0.1284, 0.7878, 0.9608], ["Ti", 0.6739, 0.559, 0.9346], ["O", 0.1133, 0.844, 0.6456], ["Y", 0.8383, 0.3201, 0.6826], ["Y", 0.8741, 0.2501, 0.8343], ["O", 0.3669, 0.1896, 0.9591], ["O", 0.4918, 0.4874, 0.648], ["O", 0.6274, 0.8295, 0.9614], ["Ti", 0.9273, 0.2035, 0.7605], ["O", 0.3048, 0.3831, 0.8027], ["O", 0.9061, 0.4357, 0.8663], ["O", 0.8465, 0.2252, 0.7294], ["Ti", 0.4351, 0.7271, 0.7712], ["O", 0.3095, 0.405, 0.702], ["O", 0.1309, 0.8312, 0.7452], ["O", 0.8784, 0.8746, 0.8076], ["O", 0.0687, 0.4282, 0.6926], ["O", 0.6928, 0.9854, 0.6961], ["O", 0.5295, 0.828, 0.7381], ["O", 0.9655, 0.9765, 0.6445], ["O", 0.6854, 0.2325, 0.912], ["O", 0.3188, 0.5257, 0.9134], ["O", 0.0198, 0.1275, 0.9187], ["O", 0.8132, 0.6623, 0.6513], ["O", 0.1783, 0.7009, 0.858], ["Ti", 0.2789, 0.9729, 0.7807], ["O", 0.84, 0.0088, 0.7598], ["Ti", 0.7417, 0.3933, 0.8895], ["O", 0.6256, 0.66, 0.9134], ["O", 0.8803, 0.5869, 0.7595], ["Ti", 0.8862, 0.1708, 0.914], ["Ti", 0.4401, 0.29, 0.8802], ["O", 0.2062, 0.3194, 0.6464], ["Ti", 0.0145, 0.7101, 0.9308], ["O", 0.4175, 0.3413, 0.7501], ["Ti", 0.2598, 0.2861, 0.7716], ["Ti", 0.3389, 0.5005, 0.8371], ["Ti", 0.2033, 0.4765, 0.7214], ["Ti", 0.3509, 0.3484, 0.6672], ["O", 0.668, 0.8514, 0.6469], ["O", 0.8271, 0.5523, 0.9121], ["O", 0.6013, 0.197, 0.7003], ["O", 0.1052, 0.0492, 0.85], ["Ti", 0.5026, 0.1305, 0.6658], ["O", 0.8397, 0.5068, 0.6996], ["O", 0.5947, 0.7775, 0.7909], ["O", 0.0196, 0.4806, 0.9627], ["O", 0.1851, 0.0944, 0.7814], ["O", 0.3201, 0.6315, 0.9617], ["O", 0.9123, 0.3269, 0.7868], ["Y", 0.6138, 0.058, 0.7371], ["Ti", 0.1545, 0.497, 0.9391], ["Ti", 0.6221, 0.9619, 0.9396], ["O", 0.3465, 0.3522, 0.8566], ["O", 0.3816, 0.0666, 0.7396], ["Ti", 0.4621, 0.6466, 0.9337], ["O", 0.0778, 0.0242, 0.9634], ["O", 0.1587, 0.4384, 0.8539], ["Ti", 0.1858, 0.1788, 0.9431], ["O", 0.1175, 0.2979, 0.7501], ["O", 0.4751, 0.6438, 0.8544], ["O", 0.9113, 0.1774, 0.8736], ["O", 0.081, 0.5476, 0.7433], ["O", 0.8824, 0.7414, 0.707], ["Ti", 0.0455, 0.0258, 0.8128], ["O", 0.563, 0.4201, 0.703], ["Ti", 0.5567, 0.0546, 0.8172], ["O", 0.8059, 0.1283, 0.9553], ["O", 0.5243, 0.5334, 0.9602], ["O", 0.2786, 0.2245, 0.9074], ["Ti", 0.2501, 0.9222, 0.7132]]}, "definitions": "The barrier for holes is the channel's valence edge less the insulator's, and that for electrons is the insulator's conduction edge less the channel's. By our own rule, the glass's valence edge passes over one filled level for every 20 anions, which in oxides usually puts it 0.2 to 0.7 eV under the highest, and with nitrogen can put it further. Its conduction edge passes over up to as many empty levels that are spread over fewer than ten atoms.", "notes_on_the_results": {"known_limit": "Against 12 measured cases on GaN and SiC, ten of this method's conduction edges were within about 0.8 eV, as often high as low. MgO's was about 3 eV too low, and that of an oxide of Al and Ti 1.5 eV too high. So a change in the barrier for electrons between insulators was no better than predicting none. "}, "run_times": ["r²SCAN and HSE06 on the channel's crystal (4 atoms): 11 s on 16 vCPUs (Intel Xeon).", "melt, quench and vibrations of the glass with PET-MAD, 6 runs (116 atoms): 1,840 to 1,941 s each on 4 vCPUs (AMD EPYC).", "r²SCAN relaxation of the glass in the DFT code, 6 runs (116 atoms): 172 to 366 s each on 16 vCPUs (AMD EPYC).", "levels of the glass in the DFT code, once with HSE06 and twice with dielectric-dependent PBE0, 6 runs (116 atoms): 298 to 775 s each on 16 vCPUs (AMD EPYC, Intel Xeon).", "melt and quench of the insulator on the channel with PET-MAD, 10 runs (293 atoms): 1,028 to 1,683 s each on 16 vCPUs (AMD EPYC).", "r²SCAN relaxation of the stack in the DFT code, 10 runs (383 atoms): 350 to 833 s each on 16 vCPUs (AMD EPYC)."]}